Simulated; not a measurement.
{"formula": "ScRh6Ir", "space_group": "P4/mmm", "property": "optical response and colour of a metal", "method": {"name": "r²SCAN", "program": "dft", "known_error": "In our tests on 21 metals, its reflectance near 633 nm missed the measured one by 4 percentage points in the median, but by 19 to 28 in copper, TiN and AuAl₂, and in an earlier test by 38 in VN."}, "notes": ["The spectrum is that of independent particles, without local fields or spin–orbit coupling. The free electrons' damping isn't calculated, but taken as 0.1 eV. The transitions between bands are smeared by 0.1 eV, and their lifetimes, which would smooth peaks and dips, are left out.", "A reflectance is a flat surface's at normal incidence, and the colour is that of its mirror reflection in daylight. They and ε are means over polarisations. The film is free-standing and has that mean ε, and the sunlight is AM1.5G. The sphere is far smaller than the wavelength, and a value for a range is a mean over photon energy.", "The lowest plasmon is taken as the first energy at which ε₁ rises through zero with an ε₂ under 2, or under 5 if that zero is sharp. The strongest peak of energy loss can lie far higher. Over 8 eV ε₁ often grazes zero, so the plasmon can be many eV wide, and another zero could have counted. Its energy hasn't been tested against measurement."], "values": {"unscreened_plasma_energy_of_free_electrons_eV": 5.46, "polarisation_of_plasmon_and_onset": "none, as they are those of the mean ε", "lowest_plasmon_eV": 9.5, "interband_onset_eV": null, "reflectance_percent": {"450 nm": 69, "550 nm": 76, "633 nm": 77, "650 nm": 76}, "permittivity_at_633_nm": {"ε1": -27, "ε2": 39}, "interband_ε2": {"0.5 eV": 155, "0.75 eV": 102, "1 eV": 73, "1.25 eV": 56, "1.5 eV": 49, "2 eV": 35, "3 eV": 16, "5 eV": 7.6}, "plasmonic_quality_−ε1/ε2_at_633_nm": 0.71, "colour_CIELAB": {"L*": 90, "a*": 0, "b*": 5, "C*": 5}, "sunlight_absorbed_by_an_opaque_piece_percent": 24, "daylight_through_a_10_nm_film_percent": 12, "width_of_hyperbolic_range_eV": 0.0, "absorption_of_a_small_sphere_in_water_um2_per_um3": {"400 to 700 nm": 9.3, "700 to 1350 nm": 2.3}, "mean_interband_ε2_from_800_to_2500_nm": 80}, "structure": {"cell": {"a": 5.432, "c": 3.884}, "sites": [["Sc", "1a", 0, 0, 0], ["Rh", "2f", 0, 0.5, 0], ["Rh", "4k", 0.2573, 0.2573, 0.5], ["Ir", "1c", 0.5, 0.5, 0]], "relaxed_in": "r²SCAN", "starting_structure": "a calculated one from the Alexandria database"}, "ground_state": {"method": "r²SCAN", "program": "dft", "energy_above_hull_meV_per_atom": 86, "magnetic_order": "none"}, "notes_on_the_results": {"notes": ["The free electrons' plasma energy is 5.46 eV (5.4 across c and 5.5 along c). With the transitions between bands, the lowest plasmon lies at 9.50 eV, where the mean ε₁ rises through zero and ε₂, with the free electrons' part, is 1.4.", "The mean ε₂ of the transitions between bands is already over 1 at 0.3 eV, the lowest energy that is looked at, so no onset is given. A clear window, in which it stays under 1 just above the plasmon, is looked for only where the plasmon lies under 5 eV.", "At 633 nm, depending on the polarisation, it reflects 75% across c and 80% along c, a contrast of 5 points.", "The absorption of a small sphere of it in water has no strong, clear peak between 0.5 and 5 eV, but rises to 61 μm² per μm³ by 5 eV. The sphere's plasmon needs ε₁ near −3.5 and a small ε₂.", "The remaining notes are on the crystal's structure and ground state.", "The crystal lies 86 meV per atom above another structure of this formula, one from OQMD in space group Fm-3m."]}, "run_times": {"this_property": ["r²SCAN single point with independent-particle optics (8 atoms, 504 k-points, 252-point k-mesh for the optics, 145 bands, k·p interpolation between the k-points): 3.0 min on 4 vCPUs (Intel Xeon)."]}}